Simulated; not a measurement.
{"molecule": "HfCp2Me2", "what": "The cross section and rate for the ionisation of bis(cyclopentadienyl)dimethylhafnium by electrons, with its polarisability, in the gas", "formula": "C12H16Hf", "ligands": {"Cp": "cyclopentadienyl", "Me": "methyl"}, "about": "Each species is calculated as one molecule in vacuum, in its lowest form found. Molecules are chosen to fill series, and some have never been made.", "series": ["The ions of MCp2Me2, in the gas", "The ions of HfCp2X2, in the gas", "The ions of HfCpₙMe2, in the gas", "The ions of HfCp₄₋ₙMeₙ, in the gas", "The ions of HfCp2Meₙ, in the gas"], "method": {"structure": "The lowest form found of the neutral, a singlet, from starts that the learned potential OrbMol-v2 proposed. It was relaxed in ωB97X-D3(BJ), in PySCF.", "cross_section": "The binary-encounter-Bethe (BEB) model of Kim and Rudd (Phys. Rev. A 50, 3954), a formula with no fitted constant, on the binding and kinetic energies of Hartree–Fock orbitals from PySCF 2.15.1. Those are in def2-TZVP. The level with the largest share (100%) of the orbital that ωB97X-D3(BJ)'s ion lacks is moved to ωB97M-V's vertical ionisation energy, as is any that lies above that, and the others keep Hartree–Fock's energies, which are often too deep. The rates depend strongly on those levels, so they're rougher than the peak. It's the total over all the ions that a collision gives, but leaves out excitation followed by autoionisation. Orbitals of like energies are listed together. Atoms beyond Ne have that basis uncontracted, and SBKJC core potentials, after Huo and Kim (Chem. Phys. Lett. 319, 576). Ionisation from those cores is left out.", "on_G₀W₀'s_levels": "The same sum, on ωB97X-D3(BJ)'s orbitals in that basis, with their binding energies from PySCF's G₀W₀ (density-fitted, by analytic continuation), and with no level moved. Each estimates a band of the photoelectron spectrum, without spin–orbit coupling, though beyond about 20 eV a real band often breaks up into satellites. Levels that DFT puts deeper than 40 eV only keep DFT's energies, and are marked so. A level's make-up is Löwdin's, in the free atoms' orbitals.", "dipole_and_polarisability": "ωB97M-V without its VV10 term, in PySCF, with all electrons in x2c-TZVPPall and diffuse functions. The polarisability is the electronic part alone, from the dipole in small static fields."}, "checks_against_measurements": ["On 1 measured peak cross section of a transition metal's compound, BEB on Hartree–Fock's levels is off by 0.30 Å² (2.0%), but that is too few to judge. BEB on G₀W₀'s levels is off by 9.7%.", "The rates, and the cross sections away from the peak, aren't checked.", "On 23 measured first photoelectron bands of transition metals' compounds (mostly closed shells), G₀W₀ is off by a mean of 0.25 eV (2.6%) and at most 0.7 eV, which passes the limit of 5% that was set beforehand. Their deeper levels aren't checked.", "On 16 measured polarisabilities (of hydrides, halides, three metallocenes and OsO4), ωB97M-V is off by a mean of 0.31 Å³ (3.6%), which passes the limit of 6% that was set beforehand, as do its trends. It had no case like this one, so this counts as unchecked."], "doubts": ["Some of these results are doubtful; see the notes after them."], "vertical_ionisation_energy_eV": {"ωB97M-V": 8.58, "PBE0-D3(BJ)": 8.24, "r²SCAN-D4": 8.04, "B2GP-PLYP-D3(BJ)": 8.4}, "Hartree–Fock_orbitals_[binding_eV,kinetic_eV,electrons]": [[8.8, 30.9, 2, "moved to the ionisation energy"], [9.3, 29.4, 4], [9.9, 29.6, 6], [13.6, 26.0, 6], [13.9, 24.6, 2], [14.5, 27.2, 2], [14.6, 36.2, 8], [15.3, 33.8, 8], [15.6, 24.4, 2], [19.5, 26.0, 4], [20.4, 35.6, 8], [23.8, 32.4, 4], [26.5, 41.2, 8], [32.2, 38.6, 4], [44.1, 42.9, 6], [80.7, 33.1, 2], [305.5, 435.9, 24]], "BEB_cross_section_Å²": {"10 eV": 0.562, "12 eV": 2.51, "15 eV": 5.55, "20 eV": 12.3, "30 eV": 22.1, "50 eV": 30.0, "70 eV": 31.6, "100 eV": 30.6, "200 eV": 24.2, "500 eV": 14.1, "1000 eV": 8.53}, "its_peak": {"eV": 72, "Å²": 31.6}, "BEB_rate_coefficient_for_Maxwellian_electrons_m³_per_s": {"kT = 2 eV": {"value": 1.2e-15, "with_the_methods'_highest_and_lowest_ionisation_energies": [1.2e-15, 1.3e-15]}, "kT = 3 eV": {"value": 8.2e-15, "with_the_methods'_highest_and_lowest_ionisation_energies": [8.2e-15, 8.7e-15]}, "kT = 5 eV": {"value": 4.7e-14, "with_the_methods'_highest_and_lowest_ionisation_energies": [4.7e-14, 4.9e-14]}, "kT = 10 eV": {"value": 2.3e-13, "with_the_methods'_highest_and_lowest_ionisation_energies": [2.3e-13, 2.3e-13]}}, "on_G₀W₀'s_levels": {"G₀W₀_levels_[binding_eV,kinetic_eV,electrons,make-up]": [[8.6, 32.7, 2, "86% C 2p"], [8.8, 31.8, 2, "73% C 2p"], [9.1, 30.9, 6, "79% C 2p"], [9.5, 30.0, 2, "85% C 2p"], [12.7, 26.8, 6, "60% C 2p, 35% H 1s"], [13.0, 25.7, 2, "57% C 2p, 36% H 1s"], [13.2, 31.5, 2, "81% C 2p"], [13.3, 36.4, 8, "77% C 2p"], [13.9, 34.0, 8, "72% C 2p, 25% H 1s"], [14.0, 25.0, 2, "86% C 2p"], [17.6, 26.6, 4, "56% C 2p, 30% H 1s"], [18.1, 36.4, 8, "49% C 2p, 25% C 2s"], [20.7, 33.2, 4, "50% C 2s, 40% H 1s"], [22.6, 41.9, 8, "54% C 2s, 29% C 2p"], [27.1, 39.2, 4, "62% C 2s, 24% C 2p"], [39.2, 43.1, 2, "97% Hf 5p"], [40.2, 42.8, 4, "96% Hf 5p", "DFT's"], [72.4, 33.6, 2, "95% Hf 5s", "DFT's"], [279.6, 435.4, 24, "99% C 1s", "DFT's"]], "BEB_cross_section_Å²": {"10 eV": 1.04, "12 eV": 3.15, "15 eV": 7.48, "20 eV": 15.4, "30 eV": 26.6, "50 eV": 35.0, "70 eV": 36.4, "100 eV": 34.9, "200 eV": 27.2, "500 eV": 15.7, "1000 eV": 9.49}, "its_peak": {"eV": 69, "Å²": 36.4}, "BEB_rate_coefficient_for_Maxwellian_electrons_m³_per_s": {"kT = 2 eV": 1.6e-15, "kT = 3 eV": 1.1e-14, "kT = 5 eV": 5.9e-14, "kT = 10 eV": 2.8e-13}, "agreement": "Its first level, at 8.61 eV, is within 1% of ωB97M-V's vertical ionisation energy without its spin–orbit shift. Its peak is 15% above that on Hartree–Fock's levels, and its rate at kT = 3 eV is 30% above theirs."}, "in_ωB97M-V": {"dipole_moment_D": 2.12, "mean_polarisability_Å³": 24.6}, "atoms_in_ωB97X-D3(BJ)_Å": "Hf 0.000 0.000 0.000; C -0.394 2.353 -0.771; C 0.909 2.345 -0.220; C 0.793 2.097 1.171; C -0.579 1.963 1.483; C -1.317 2.107 0.282; H -0.646 2.525 -1.817; H 1.840 2.483 -0.769; H 1.621 2.000 1.873; H -0.995 1.759 2.468; H -2.402 2.062 0.189; C 0.054 -1.555 -1.991; C -0.775 -0.459 -2.333; C -1.934 -0.515 -1.511; C -1.809 -1.635 -0.656; C -0.577 -2.273 -0.949; H 1.021 -1.788 -2.435; H -0.570 0.281 -3.106; H -2.774 0.179 -1.540; H -2.521 -1.942 0.109; H -0.174 -3.148 -0.440; C -0.334 -0.994 1.996; H 0.333 -0.558 2.761; H -1.367 -0.898 2.379; H -0.112 -2.074 1.943; C 2.198 -0.470 -0.175; H 2.660 -0.119 -1.115; H 2.769 -0.013 0.652; H 2.364 -1.561 -0.125", "notes_on_the_results": {"doubts": ["In ωB97M-V, HfCp2Me2⁺ at the neutral's structure slid away from the electronic state that it started in."]}, "run_times": ["ωB97X-D3(BJ) relaxations of a neutral species, with its vibrations, and its single points in four functionals and with spin–orbit coupling, and its ions at that structure, its Hartree–Fock orbitals and its dipole in small fields, in PySCF (29 atoms): 2,565 s on 16 vCPUs (AMD EPYC).", "ωB97X-D3(BJ) single points of a neutral and its cation, with the neutral's Hartree–Fock orbitals and G0W0 levels, in PySCF (29 atoms): 313 s on 32 vCPUs (AMD EPYC)."]}